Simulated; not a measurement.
{"formula": "HgSnSe", "space_group": "Cmcm", "property": "relaxed structure and formation energy", "method": {"name": "r²SCAN+rVV10", "program": "our DFT code"}, "notes": ["A learned potential took the relaxation's first steps, and DFT finished it. No distortion of lower symmetry was looked for, except any that an order of spins or orbitals brings, so the crystal may be unstable against one.", "The values with spin–orbit coupling rest on a further run, with no atom moved. All the others leave it out. In our tests on six compounds, our DFT code and VASP differed by 0.01 eV per atom on average in the coupling's effect on the formation energy.", "The hull is built from a list of measured and predicted phases of these elements, in the same method. Most of those were relaxed by a learned potential and then loosely by DFT, which in a few left the potential's cell as it was.", "The states at the Fermi level are averaged over about 0.1 eV."], "values": {"formation_energy_eV_per_atom": -0.252, "energy_above_hull_meV_per_atom": 67, "cohesive_energy_eV_per_atom": 2.56, "band_gap_eV": 0.0, "states_at_fermi_level_per_eV_per_atom": 0.06, "unenhanced_sommerfeld_coefficient_mJ_per_K2_per_mol_of_atoms": 0.13, "density_g_per_cm3": 8.09, "volume_Å3_per_atom": 27.26, "magnetic_order": "none", "formation_energy_with_spin_orbit_eV_per_atom": -0.231, "band_gap_with_spin_orbit_eV": 0.0, "states_at_fermi_level_with_spin_orbit_per_eV_per_atom": 0.07, "dimensions_of_bonding": 3, "is_polar": false, "nearest_neighbours_Å": {"Sn–Se": 2.74, "Hg–Hg": 3.06}, "neighbours": {"Hg": "2 Hg at 3.06 Å and 4 Sn at 3.35 Å", "Sn": "4 Se (2 at 2.74 and 2 at 3.08 Å, the nearest two 97° apart) and 4 Hg at 3.35 Å", "Se": "4 Sn (2 at 2.74 and 2 at 3.08 Å, the nearest two 97° apart)"}, "lowest_mixture_of_other_formulas": [{"formula": "SnSe", "space_group": "Pnma", "share_of_atoms": 0.667, "formation_energy_eV_per_atom": -0.478, "structure_is_from": "the Materials Project"}, {"formula": "Hg", "share_of_atoms": 0.333}], "energy_above_that_mixture_meV_per_atom": 67}, "structure": {"cell": {"a": 4.089, "b": 13.084, "c": 6.114}, "sites": [["Hg", "4a", 0, 0, 0], ["Sn", "4c", 0, 0.3337, 0.25], ["Se", "4c", 0, 0.6942, 0.25]], "relaxed_in": "r²SCAN+rVV10", "before_relaxation": {"source": "a calculated one from the Alexandria database", "space_group": "Cmcm", "cell": {"a": 4.1, "b": 13.782, "c": 6.232}, "sites": [["Hg", "4a", 0, 0, 0], ["Sn", "4c", 0, 0.3288, 0.25], ["Se", "4c", 0, 0.6944, 0.25]]}}, "notes_on_the_results": {"notes": ["Through its 4 Se, Sn shares edges with 4 Sn, and corners with 4 Sn (Sn–Se–Sn 97 to 166°). That count leaves out Hg.", "The formation energy is relative to solid Hg, grey Sn and trigonal Se.", "Another structure of this formula, one from Alexandria in space group Cmme, lies 24 meV per atom below the crystal. That structure has a formation energy of −0.276 eV per atom and 26.4 Å³ per atom, and is listed with 6 atoms in its primitive cell. On its own mesh of k-points, that structure's gap is zero in r²SCAN+rVV10.", "No lower state came from starting with parallel spins.", "It has no gap, as the valence and conduction bands overlap, by at least 0.43 eV.", "With spin–orbit coupling it has no gap, as the valence and conduction bands overlap by at least 0.50 eV. Without it there is none, as they overlap by at least 0.43 eV. The two overlaps come from different k-points, so a change in them needn't all be the coupling's."], "on_the_method": {"known_error": "On compounds with a large volume per atom in our tests, it missed measured formation enthalpies by 0.06 eV per atom and volumes by 1.7% on average. Its competing phases and elements may have used any of our builds. Put on one zero, their energies agreed within 0.13 meV per atom in nine of ten, but about one magnetic run in fifty ended in another state."}}, "run_times": {"relaxation_and_ground_state": ["The learned potential PET-MAD, first guess at the structure, which DFT may not use (6 atoms): 16 s on 4 vCPUs (AMD EPYC).", "Our DFT code, r²SCAN+rVV10 single point, 4 runs (6 atoms): from 8 s (192 k-points, light settings) to 12 s (192 k-points, spin-polarised, light settings) on 4 vCPUs (AMD EPYC), summing to 41 s.", "Our DFT code, r²SCAN+rVV10 relaxation, 3 runs (6 atoms): from 6 s (216 k-points, 2 steps) to 19 s (560 k-points, 6 steps) on 16 vCPUs (AMD EPYC), summing to 40 s.", "Our DFT code, r²SCAN+rVV10 single point with band energies, 2 runs (6 atoms, 320 k-points): 8 s (bands at 244 k-points) and 15 s (bands at 793 k-points) on 16 vCPUs (AMD EPYC).", "Our DFT code, r²SCAN+rVV10 single point with band energies, 2 runs (6 atoms, 320 k-points): 14 s (bands at 8 k-points) and 17 s (bands at 23 k-points) on 4 vCPUs (AMD EPYC).", "Our DFT code, r²SCAN+rVV10 single point with density of states (6 atoms, 144 k-points, 1,152-point k-mesh for the density of states): 9 s on 16 vCPUs (AMD EPYC).", "Our DFT code, r²SCAN+rVV10+SOC single point with density of states (6 atoms, 144 k-points, 1,152-point k-mesh for the density of states): 20 s on 16 vCPUs (AMD EPYC).", "Our DFT code, r²SCAN+rVV10+SOC single point with band energies (6 atoms, 144 k-points, bands at 11 k-points): 9 s on 16 vCPUs (AMD EPYC).", "Together these used 33 vCPU-minutes."]}}